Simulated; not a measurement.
{"formula": "Pd3AuP8", "space_group": "R-3", "property": "relaxed structure and formation energy", "method": {"name": "r²SCAN", "program": "dft", "known_error": "On compounds other than oxides and halides in our tests, it missed measured formation enthalpies by 0.06 eV per atom and volumes by 1.6% on average. Its competing phases and elements may have used any of our builds. Put on one zero, their energies agreed within 0.13 meV per atom in nine of ten, but about one magnetic run in fifty ended in another state."}, "notes": ["A learned potential took the relaxation's first steps, and DFT finished it. No distortion of lower symmetry was looked for, except any that an order of spins or orbitals brings, so the crystal may be unstable against one.", "The values with spin–orbit coupling rest on a further run, with no atom moved. All the others leave it out.", "The hull is built from a list of measured and predicted phases of these elements, in the same method. Most of those were relaxed by a learned potential and then loosely by DFT, which in a few left the potential's cell as it was.", "In our tests the cohesive energies of 22 transition metals missed by 0.4 eV per atom on average, and a compound carries its elements' errors in proportion.", "The states at the Fermi level are averaged over about 0.1 eV.", "A label such as P1 counts that element's sites, in the structure's order.", "The formation energy is relative to fcc Pd (ferromagnetic in r²SCAN, unlike the real metal; the moments lower that metal by about 10 meV per Pd atom), fcc Au and black P (measured enthalpies usually start from red P or else from white P, which lies higher).", "Our list of phases has no other structure of this formula, so none was compared."], "values": {"formation_energy_eV_per_atom": -0.315, "energy_above_hull_meV_per_atom": 93, "cohesive_energy_eV_per_atom": 3.88, "band_gap_eV": 0.0, "states_at_fermi_level_per_eV_per_atom": 0.43, "unenhanced_sommerfeld_coefficient_mJ_per_K2_per_mol_of_atoms": 1.01, "density_g_per_cm3": 6.51, "volume_Å3_per_atom": 16.23, "magnetic_order": "none", "formation_energy_with_spin_orbit_eV_per_atom": -0.324, "band_gap_with_spin_orbit_eV": 0.0, "states_at_fermi_level_with_spin_orbit_per_eV_per_atom": 0.43, "dimensions_of_bonding": 3, "is_polar": false, "nearest_neighbours_Å": {"P–P": 2.18, "Pd–P": 2.41, "Au–P": 2.49}, "neighbours": {"Pd": "6 P (4 at 2.41 and 2 at 2.43 Å) [PdP₆ octahedron, angles 86 to 94°]", "Au": "6 P at 2.49 Å [AuP₆ octahedron, angles 86 to 94°]", "P1": "1 P at 2.19 Å and 3 Pd at 2.43 Å", "P2": "1 P at 2.18 Å, 2 Pd at 2.41 Å and 1 Au at 2.49 Å"}, "lowest_mixture_of_other_formulas": [{"formula": "PdP2", "space_group": "C2/c", "share_of_atoms": 0.75, "formation_energy_eV_per_atom": -0.497, "structure_is_from": "the Materials Project"}, {"formula": "Au2P3", "space_group": "C2/m", "share_of_atoms": 0.196, "formation_energy_eV_per_atom": -0.166, "structure_is_from": "the Materials Project"}, {"formula": "AuP10", "space_group": "P-1", "share_of_atoms": 0.054, "formation_energy_eV_per_atom": -0.045, "structure_is_by_analogy": true}], "energy_above_that_mixture_meV_per_atom": 93}, "structure": {"cell": {"a": 8.189, "c": 10.062}, "sites": [["Pd", "9d", 0.5, 0, 0.5], ["Au", "3b", 0, 0, 0.5], ["P", "6c", 0, 0, 0.1089], ["P", "18f", 0.0205, 0.2657, 0.3671]], "relaxed_in": "r²SCAN", "before_relaxation": {"source": "a guess, made by putting other elements into another crystal's structure, and relaxing or resizing it with learned potentials", "space_group": "R-3", "cell": {"a": 8.169, "c": 10.046}, "sites": [["Pd", "9d", 0.5, 0, 0.5], ["Au", "3b", 0, 0, 0.5], ["P", "6c", 0, 0, 0.1084], ["P", "18f", 0.0209, 0.2656, 0.3669]]}}, "notes_on_the_results": {"notes": ["Through its 6 P, Pd shares corners with 8 Pd (Pd–P–Pd 114 to 116°) and 4 Au. Through its 6 P, Au shares corners with 12 Pd.", "The relaxed crystal is itself among the listed phases, one built by analogy with a form of Pd₃AuSb₈.", "No lower state came from starting with parallel spins."]}, "run_times": {"relaxation_and_ground_state": ["The learned potential PET-MAD, first guess at the structure, which DFT may not use (12 atoms): 10 s on 4 vCPUs (AMD EPYC).", "r²SCAN single point, 2 runs (12 atoms): 9 s (196 k-points, light settings) and 12 s (54 k-points, spin-polarised) on 4 vCPUs (AMD EPYC).", "r²SCAN single point, 3 runs (12 atoms): from 4 s (196 k-points, spin-polarised, light settings) to 9 s (432 k-points) on 16 vCPUs (AMD EPYC), summing to 21 s.", "r²SCAN relaxation (12 atoms, 250 k-points, 5 steps): 11 s on 16 vCPUs (AMD EPYC).", "r²SCAN single point with band energies (12 atoms, 250 k-points, bands at 178 k-points): 10 s on 16 vCPUs (AMD EPYC).", "r²SCAN single point with density of states (12 atoms, 108 k-points, 864-point k-mesh for the density of states): 11 s on 16 vCPUs (AMD EPYC).", "r²SCAN+SOC single point with density of states (12 atoms, 108 k-points, 864-point k-mesh for the density of states): 23 s on 16 vCPUs (AMD EPYC).", "Together these used 22 vCPU-minutes."]}}